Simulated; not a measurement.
{"formula": "RbTbSe2", "space_group": "R-3m", "property": "an insulator's band gap by Slater's half-occupation idea, a semilocal stand-in for GW", "method": {"name": "the DFT-1/2 method, starting from the crystal as relaxed in r²SCAN+rVV10", "program": "VASP 6.6.1; Quantum ESPRESSO 7.5 for the free atoms' tabulated potentials", "run_in": "PBEsol-1/2", "in_general": "Ferreira, Marques and Teles's method (2008) adds to PBEsol the change in an atom's potential on losing half an electron, cut off to give the widest gap. It is self-consistent, without spin–orbit coupling. Against Tran and Blaha's measured gaps (2017), ours average 0.3 eV too wide for 32 semiconductors (at worst 1.0), and too narrow for five wide-gap oxides (0.5), seven wide-gap halides (1.0), and copper(I) oxide and halides (0.9). Quantum ESPRESSO's atomic code gives that change in the potential, and VASP the levels. Our own scripts trim the change, add it to the PAW data, choose the shells and radii, and find the band edges.", "caveats": ["Its base functional and its rule for d shells were kept here partly because the alternatives overshot measured gaps further, and this crystal may have been among those compared.", "Our PAW files hold the 4f electrons of Tb in the core, as those of a trivalent ion, so its 4f moments and levels are left out unless a method treats that shell by name."]}, "values": {"band_gap_in_PBEsol-1/2_in_eV": 3.42, "excess_of_the_least_direct_gap_over_the_band_gap_in_PBEsol-1/2_in_eV": 0.57}, "structure": {"cell": {"a": 4.207, "c": 23.691}, "sites": [["Rb", "3a", 0, 0, 0], ["Tb", "3b", 0, 0, 0.5], ["Se", "6c", 0, 0, 0.2327]], "relaxed_in": "r²SCAN+rVV10", "starting_structure": "a measured one from the Crystallography Open Database"}, "notes_on_the_results": {"notes": ["Band gap in PBEsol-1/2, by VASP, on the structure that r²SCAN+rVV10 gave: 3.42 eV, indirect, from Γ to the zone-boundary point k = (0, 0.5, 1). The least direct gap is 3.99 eV, at the zone-boundary point k = (0, 0.5, 1). Here k is in the reciprocal axes of the conventional cell.", "In plain PBEsol, the valence top's projection on the atoms' orbitals is 93% Se p. Half an electron was taken from Se 4p.", "The radius was scanned on a coarser k-mesh, where plain PBEsol gives a gap of 1.77 eV. With Se 4p's potential cut off at 1.66, 1.94 and 2.27 Å, the gap is 3.08, 3.38 and 3.35 eV, so 2.06 Å was taken, at the peak of a curve through those.", "With the correction, the projection is 93% Se p at the valence top, and 79% Tb d at the conduction bottom.", "Band gap in r²SCAN+rVV10 itself, by our DFT code in the ground state: 2.21 eV, indirect, from Γ to the zone-boundary point k = (0, 0.5, 1)."]}, "run_times": {"this_calculation": ["VASP, PBEsol-1/2 ground state and band-edge search, with the coarser runs that choose the correction (4 atoms, 100 k-points): 44 s on 16 vCPUs (Intel Xeon)."]}}